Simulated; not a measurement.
{"formula": "LaPdAgSn2", "space_group": "I-4m2", "property": "relaxed structure and formation energy", "method": {"name": "r²SCAN", "program": "dft", "known_error": "On alloys and other crystals with few anions or none in our tests, it missed measured formation enthalpies by 0.05 eV per atom and volumes by 1.5% on average. Its competing phases and elements may have used any of our builds. Put on one zero, their energies agreed within 0.13 meV per atom in nine of ten, but about one magnetic run in fifty ended in another state."}, "notes": ["A learned potential took the relaxation's first steps, and DFT finished it. No distortion of lower symmetry was looked for, except any that an order of spins or orbitals brings, so the crystal may be unstable against one.", "The values with spin–orbit coupling rest on a further run, with no atom moved. All the others leave it out.", "The hull is built from a list of measured and predicted phases of these elements, in the same method. Most of those were relaxed by a learned potential and then loosely by DFT, which in a few left the potential's cell as it was.", "In our tests the cohesive energies of 22 transition metals missed by 0.4 eV per atom on average, and a compound carries its elements' errors in proportion.", "The states at the Fermi level are averaged over about 0.1 eV.", "The formation energy is relative to double hcp La, fcc Pd (ferromagnetic in r²SCAN, unlike the real metal; the moments lower that metal by about 10 meV per Pd atom), fcc Ag and grey Sn.", "r²SCAN puts grey tin, the reference for Sn, about 0.1 eV per atom too far below white tin, the metal (against the real difference in Mehl et al., arXiv:2010.07168). So a metal's formation energy can be about 0.1 eV too high for each Sn atom, as our fit to measured intermetallics also finds, with a wide scatter. That changes its energy above the hull only where elemental Sn is a competing phase."], "structure": {"cell": {"a": 4.607, "c": 11.219}, "sites": [["La", "2a", 0, 0, 0], ["Pd", "2c", 0, 0.5, 0.25], ["Ag", "2d", 0, 0.5, 0.75], ["Sn", "4e", 0, 0, 0.3751]], "relaxed_in": "r²SCAN", "before_relaxation": {"source": "a guess, made by putting other elements into a structure that a learned potential had relaxed, and scaling its cell", "space_group": "I-4m2", "cell": {"a": 4.695, "c": 11.274}, "sites": [["La", "2a", 0, 0, 0], ["Pd", "2c", 0, 0.5, 0.25], ["Ag", "2d", 0, 0.5, 0.75], ["Sn", "4e", 0, 0, 0.3801]]}}, "values": {"formation_energy_eV_per_atom": -0.64, "energy_above_hull_meV_per_atom": 56, "cohesive_energy_eV_per_atom": 4.12, "band_gap_eV": 0.0, "states_at_fermi_level_per_eV_per_atom": 0.38, "unenhanced_sommerfeld_coefficient_mJ_per_K2_per_mol_of_atoms": 0.89, "density_g_per_cm3": 8.24, "volume_Å3_per_atom": 23.81, "magnetic_order": "none", "formation_energy_with_spin_orbit_eV_per_atom": -0.639, "band_gap_with_spin_orbit_eV": 0.0, "states_at_fermi_level_with_spin_orbit_per_eV_per_atom": 0.38, "dimensions_of_bonding": 3, "is_polar": false, "nearest_neighbours_Å": {"Ag–Sn": 2.7, "Pd–Sn": 2.7, "La–Sn": 3.55}, "neighbours": {"La": "8 Sn at 3.55 Å, 4 Pd at 3.63 Å and 4 Ag at 3.63 Å [2 more Sn at 4.21 Å]", "Pd": "4 Sn at 2.70 Å, 4 Ag at 3.26 Å and 4 La at 3.63 Å", "Ag": "4 Sn at 2.70 Å, 4 Pd at 3.26 Å and 4 La at 3.63 Å", "Sn": "2 Pd at 2.70 Å, 2 Ag at 2.70 Å, 1 Sn at 2.80 Å and 4 La at 3.55 Å [1 more La at 4.21 Å]"}, "lowest_mixture_of_other_formulas": [{"formula": "La2Pd3Sn5", "space_group": "Ibam", "share_of_atoms": 0.4, "formation_energy_eV_per_atom": -0.794, "structure_is_from": "Alexandria"}, {"formula": "La3Pd4Sn6", "space_group": "Pnma", "share_of_atoms": 0.26, "formation_energy_eV_per_atom": -0.867, "structure_is_from": "the Materials Project"}, {"formula": "La3Ag4Sn4", "space_group": "Immm", "share_of_atoms": 0.22, "formation_energy_eV_per_atom": -0.645, "structure_is_from": "the Materials Project"}, {"formula": "Ag", "share_of_atoms": 0.12}], "energy_above_that_mixture_meV_per_atom": 45}, "notes_on_the_results": {"notes": ["The crystal lies 56 meV per atom above another structure of this formula, one from OQMD in space group P4/nmm. That structure has a formation energy of −0.696 eV per atom and 23.6 Å³ per atom, and is listed with 10 atoms in its primitive cell. On its own mesh of k-points, that structure's gap is zero in r²SCAN.", "No lower state came from starting with parallel or opposed spins."]}, "run_times": {"relaxation_and_ground_state": ["The learned potential PET-MAD, first guess at the structure, which DFT may not use (5 atoms): 15 s on 4 vCPUs (AMD EPYC).", "r²SCAN single point, 8 runs: from 6 s (5 atoms, 256 k-points, light settings) to 57 s (10 atoms, 128 k-points, spin-polarised, light settings) on 4 vCPUs (Intel Xeon), summing to 2.8 min.", "r²SCAN single point (10 atoms, 128 k-points, spin-polarised, light settings): 8 s on 16 vCPUs (AMD EPYC).", "r²SCAN relaxation (5 atoms, 400 k-points, 5 steps): 41 s on 4 vCPUs (Intel Xeon).", "r²SCAN single point with band energies (5 atoms, 400 k-points, bands at 153 k-points): 40 s on 4 vCPUs (Intel Xeon).", "r²SCAN single point with density of states (5 atoms, 147 k-points, 1,176-point k-mesh for the density of states): 14 s on 4 vCPUs (AMD EPYC).", "r²SCAN+SOC single point with density of states (5 atoms, 147 k-points, 1,176-point k-mesh for the density of states): 19 s on 16 vCPUs (Intel Xeon).", "Together these used 26 vCPU-minutes."]}}